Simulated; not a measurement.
{"formula": "LaYTe3", "space_group": "Cmcm", "property": "point defect", "of": {"defect": "Y vacancy"}, "method": {"name": "HSE06 supercell at one k-point, with the atoms held where r²SCAN+rVV10 left them after a search in PBEsol, and corrected for its size", "program": "VASP 6.6.1, with our DFT code for the band gap and the permittivities, and pydefect 0.10.1 for the correction"}, "notes": ["Charges from +1 to −3 were calculated, in a supercell of 50 atoms whose images lie 10.9 Å apart. There, at one mean-value k-point, away from Γ, VASP relaxed 16 defect structures with PBEsol, and then, with r²SCAN+rVV10, the best at each charge that the defect held. A relaxation stops, often at its first step in the second functional, once it is predicted to gain under 4 meV more in the first or 8 meV in the second, and that gain is counted. One that runs out of steps may have up to 50 meV left. The size correction (after Kumagai and Oba) uses a static permittivity of 17 to 20 by axis.", "Only the nearest neighbours are listed, so longer bonds may be left out.", "The remaining notes are on the crystal's structure and ground state.", "With spin–orbit coupling a gap in r²SCAN+rVV10 is usually too narrow, so it needn't be nearer the real one than the gap without."], "caution": "Some of these results are doubtful; see the notes after them.", "values": {"host_band_gap_eV": 0.57, "stable_charges": null, "transition_levels": [{"charges": "+1/-1", "above_valence_band_eV": null, "below_conduction_band_eV": null}, {"charges": "-1/-2", "above_valence_band_eV": null, "below_conduction_band_eV": null}, {"charges": "-2/-3", "above_valence_band_eV": null, "below_conduction_band_eV": null}]}, "structure": {"cell": {"a": 4.362, "b": 14.216, "c": 10.85}, "sites": [["La", "4c", 0, 0.25, 0.25], ["Y", "4a", 0, 0, 0], ["Te", "4c", 0, 0.9134, 0.25], ["Te", "8f", 0, 0.3549, 0.562]], "relaxed_in": "r²SCAN+rVV10", "starting_structure": "a calculated one from the Alexandria database"}, "ground_state": {"method": "r²SCAN+rVV10", "program": "our DFT code", "energy_above_hull_meV_per_atom": 5, "magnetic_order": "none"}, "notes_on_the_results": {"notes": ["VASP then ran HSE06 on four of the defect's structures and on the perfect cell, with the atoms held. Those are the states that were stable in r²SCAN or might become so, and the hybrid hasn't tested any other charge. The valence-band top is the perfect cell's highest level, moved by r²SCAN's step from its k-point to the true top, and the gap of 0.6 eV is HSE06's by our DFT code. These values leave out spin–orbit coupling, which narrows the ground state's gap by 0.17 eV.", "A carrier is widely spread in the hybrid. In so small a cell its exchange with itself and the size correction then make its level too deep, so that isn't settled. In our tests such acceptors came out 0.15 to 0.35 eV deeper than measured.", "As the Fermi level rises through the gap, the defect's charge seems to go from +1 to −1, then −2, then −3. (+1/−1) isn't settled: at a charge of −1, a further hole may well be held like the one before it, but this method can't show by how much. The charge of +1 may not be stable at all, since the state at a charge of 0 may lie lower. (−1/−2) isn't settled: at a charge of −1, a further hole may well be held like the one before it, but this method can't show by how much. (−2/−3) isn't settled, and came out 0.33 eV above the valence-band top and 0.24 eV below the conduction-band bottom.", "Counting from the valence-band top, the study from r²SCAN+rVV10's energies, in the same gap, has (0/−1) shallow, about 0.017 eV from the valence-band top by a hydrogen-like model; (−1/−2) shallow, about 0.066 eV from the valence-band top by a hydrogen-like model; (−2/−3) shallow, about 0.15 eV from the valence-band top by a hydrogen-like model.", "At a charge of −3, its 6 nearest Te (at first 2.98 to 3.08 Å away) move about 0.05 Å inwards. At a charge of −2, with one unpaired electron, its 6 nearest Te (at first 2.98 to 3.08 Å away) move by under 0.05 Å on average. At a charge of +1, one Te atom nearby moves 2.2 Å towards the site, and then has 2 Te at 2.87 Å and 1 La at 3.33 Å.", "At a charge of −2 a carrier has a wide orbital, which in so small a cell gains up to 0.08 eV too much by exchange with itself, so it may be bound that much less.", "At a charge of −1 or above, the vacancy's holes can bond the anions around it in many ways. So further starting structures brought those anions together, or moved one towards the empty site. The most promising new structures, if any, were also relaxed in r²SCAN+rVV10, and count where it finds them clearly lower. A still lower one isn't ruled out. Much of the conduction-band bottom lies on La, whose 4f levels r²SCAN+rVV10 misplaces, so the defect's levels are less sure than usual. That near the conduction-band bottom, and at so high a charge, (−2/−3) may not lie in the gap at all, given the error of the correction for the cell's size.", "These further numbers aren't settled. By HSE06's own states, at +1, 0, −2 and −3, (+1/−2) lies 0.04 eV above the valence-band top. The energy of so spread a hole depends on the cell. At its one k-point, the perfect crystal's highest filled level lies 0.28 eV below the valence-band top, and the hole gains up to 0.08 eV by exchange with itself.", "The remaining notes are on the crystal's structure and ground state.", "In r²SCAN+rVV10, a gap as narrow as this crystal's is often half the real one, or less."], "on_the_method": {"known_error": "This sort of defect wasn't checked systematically, but donors' levels deeper than 0.1 eV were 0.3 eV from measured ones on average, and anion vacancies' 0.5 eV."}}, "run_times": {"this_property": ["Our DFT code, r²SCAN single point, 2 runs (10 atoms): 12 s (48 k-points) and 18 s (108 k-points) on 4 vCPUs (AMD EPYC).", "Our DFT code, r²SCAN single point with band energies (10 atoms, 80 k-points, bands at 102 k-points): 14 s on 16 vCPUs (AMD EPYC).", "Our DFT code, r²SCAN single point with band energies (10 atoms, 80 k-points, bands at 19 k-points): 16 s on 4 vCPUs (AMD EPYC).", "Our DFT code, HSE06 single point with band energies (10 atoms, 48 k-points, bands at 1 k-point): 4.0 min on 16 vCPUs (AMD EPYC).", "Our DFT code, r²SCAN single point with band energies (10 atoms, 81 k-points, bands at 4 k-points): 12 s on 4 vCPUs (AMD EPYC).", "Our DFT code, r²SCAN DFPT Γ-point phonons, permittivity and Born charges with their ground state (10 atoms, 108 k-points, further k-points of its own for the field's response): 1.9 min on 16 vCPUs (AMD EPYC).", "pydefect, finite-size charge corrections, 21 runs: 2 to 3 s each on 4 vCPUs, summing to 49 s.", "Its runs, timed or not, include those on the perfect crystal, and the semilocal search for the defect's structures."]}}